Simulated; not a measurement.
{"formula": "C28H36N2", "space_group": "P-1", "property": "orbital make-up of the electronic states", "method": {"name": "r²SCAN+rVV10, with Löwdin's projections of the states", "program": "our DFT code", "known_error": "In our tests on 61 crystals, our DFT code and VASP agreed within 0.05 eV on a centre and 1 point on a share nine times in ten, but another choice of orbitals often changes a share by 10 to 60% of itself, and typically moves a centre by 0.1 eV, or by 0.3 for an early metal's d and 0.7 for a metal's p."}, "notes": ["Our DFT code projects the states on free atoms' orbitals, made orthogonal by Löwdin's method, and our own script averages over energy, so counts and shares are approximate.", "A shell's centre is the mean energy of the middle 80% of its filled states, over all its element's atoms, and its marks are the means around their 10% and 90% points. Its count includes its share of the bonds, so a formally empty shell has one too.", "Energies are from the valence-band top, and states are counted down to −12 eV. A shell may have gaps between its marks, so its centre is a mean and needn't be a level. Weight in a distant band can pull a mark far out, and the centre too.", "The shares of the highest filled and the lowest empty state are means over any states that are degenerate with them. Those within 0.3 eV can differ, since a flatter band nearby can outweigh that state.", "The rest of the states lies in shells that aren't named, such as most elements' outer s, or in no orbital, as between the atoms.", "The remaining notes are on the crystal's structure and ground state.", "In a crystal of molecules, the gap in r²SCAN+rVV10 was typically 35 to 45% narrower than by G₀W₀ in our tests."], "caution": "Some of these results are doubtful; see the notes after them.", "structure": {"cell": {"a": 6.007, "b": 9.71, "c": 10.498, "alpha": 74.07, "beta": 78.51, "gamma": 78.48}, "sites": [["C", "2i", 0.0084, 0.1348, 0.326], ["C", "2i", 0.0484, 0.8149, 0.9057], ["C", "2i", 0.0543, 0.8221, 0.4413], ["C", "2i", 0.0693, 0.9242, 0.5263], ["C", "2i", 0.0537, 0.3335, 0.8131], ["C", "2i", 0.1226, 0.8655, 0.7693], ["C", "2i", 0.1586, 0.2401, 0.0475], ["C", "2i", 0.165, 0.6655, 0.4943], ["C", "2i", 0.2159, 0.189, 0.28], ["C", "2i", 0.248, 0.289, 0.8981], ["C", "2i", 0.2885, 0.241, 0.144], ["C", "2i", 0.3762, 0.4188, 0.8679], ["C", "2i", 0.4014, 0.6571, 0.511], ["C", "2i", 0.413, 0.1606, 0.8558], ["H", "2i", -0.0383, 0.244, 0.8226], ["H", "2i", 0.07, 0.576, 0.1599], ["H", "2i", 0.0702, 0.6169, 0.5913], ["H", "2i", 0.1249, 0.1808, 0.563], ["H", "2i", 0.1557, 0.8186, 0.976], ["H", "2i", 0.1357, 0.8634, 0.3388], ["H", "2i", 0.128, 0.367, 0.7077], ["H", "2i", 0.1636, 0.5983, 0.4264], ["H", "2i", 0.2497, 0.9392, 0.5135], ["H", "2i", 0.2627, 0.5119, 0.8971], ["H", "2i", 0.2853, 0.9067, 0.7367], ["H", "2i", 0.3207, 0.1944, 0.3511], ["H", "2i", 0.326, 0.0661, 0.8779], ["H", "2i", 0.4379, 0.4512, 0.7604], ["H", "2i", 0.4497, 0.2835, 0.1137], ["H", "2i", 0.4384, 0.8711, 0.0912], ["H", "2i", 0.5259, 0.3942, 0.9191], ["H", "2i", 0.4739, 0.1893, 0.748], ["N", "2i", 0.4102, 0.3459, 0.4777]], "relaxed_in": "r²SCAN+rVV10", "starting_structure": "a measured one from the Crystallography Open Database"}, "values": {"filled_shells": {"C 2p": {"electrons_per_atom": 2.9, "centre_eV": -4.27, "lower_mark_eV": -8.4, "upper_mark_eV": -1.3}, "H 1s": {"electrons_per_atom": 0.7, "centre_eV": -5.04, "lower_mark_eV": -10.7, "upper_mark_eV": -2.3}, "N 2p": {"electrons_per_atom": 3.5, "centre_eV": -3.05, "lower_mark_eV": -4.6, "upper_mark_eV": -2.2}}, "shares_within_0.3_eV_of_the_valence_band_top_percent": {"C 2p": 96, "H 1s": 2, "the rest": 2}, "shares_within_0.3_eV_of_the_conduction_band_bottom_percent": {"C 2p": 86, "H 1s": 3, "N 2p": 2, "the rest": 9}, "shares_of_the_highest_filled_state_percent": {"C 2p": 96, "H 1s": 2, "the rest": 2}, "shares_of_the_lowest_empty_state_percent": {"C 2p": 79, "N 2p": 6, "H 1s": 6, "the rest": 9}}, "ground_state": {"method": "r²SCAN+rVV10", "program": "our DFT code", "energy_above_hull_meV_per_atom": 117, "magnetic_order": "none"}, "notes_on_the_results": {"notes": ["What a shell has below the lowest energy that is counted, as in the 2s bands of N, O and F, is left out, so its count can be short. That limit may run through a band here, so the marks and centres of H 1s may depend on it.", "The remaining notes are on the crystal's structure and ground state.", "Its volume ends 7% smaller than in the measured structure from which it began. The calculation leaves out thermal and zero-point expansion."]}, "run_times": {"this_property": ["Our DFT code, r²SCAN+rVV10 single point with density of states (66 atoms, 45 k-points, 360-point k-mesh for the density of states): 1.8 min on 16 vCPUs (AMD EPYC)."]}}